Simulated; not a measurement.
{"what": "Modifying a surface, as before an etch: added Br, on bare Cu(111)", "coverage": "9 Br atoms in the cell, which is 13.7 per nm², or 3/4 for each (1×1) cell of the unreconstructed face", "series": "The coverage changes, through 1, 3, 4, 6, 9 and 12 in the cell.", "method": "Plane-wave PAW DFT in our DFT code, with a smooth cutoff centred on 570 eV, a shifted 4×4 mesh, a dipole correction, and Gaussian smearing of 0.2 eV, extrapolated to zero. Slabs and gases were relaxed in r²SCAN+rVV10. RPBE and rev-vdW-DF2 are single points on the r²SCAN+rVV10 structures and lattice, and of those only rev-vdW-DF2 has dispersion. The cell keeps the untreated lattice, so a modified layer can be strained. Energies have no zero-point, thermal or spin–orbit terms, and none is a barrier. Each slab's energy had a search for lower electronic states, spin-polarised ones included. Each gas is the lowest of a few shapes, in each functional's own lowest spin, which needn't be the measured ground state.", "starting_surface": "Cu₆₀, over 65.9 Å². The slab was cut from the bulk crystal, with 5 atomic layers. The lowest 2 are held at the bulk's places.", "search": "Basin hopping with short anneals, on the learned potentials PET-MAD-XS and PET-MAD-S (1.6), which have no spin, tried 9,003 structures, with the added atoms on the surface, in its bonds and beneath it. From the lowest, 200 more were tried on another learned potential. The lowest structures on like materials, at a lower coverage (repeated at other sites) and with other added elements were also tried here, first on a learned potential. The surface's own atoms could move, but none was added or lost. A structure didn't count if a molecule had come off, if two like added atoms had bonded, if one lay among the held atoms, or if it stood over 6 Å above the starting top. DFT calculated 20 of them and relaxed 8, with PET-MAD-S choosing the optimiser's steps. DFT ranked them without spin, apart from the few that had a search for lower states, and then tried 18 of the others again with spin. The lowest in this cell needn't be the real surface's form, nor one that it can reach.", "known_errors": "This kind's check against measurements passed for structures, and missed for energies and levels. In r²SCAN+rVV10, 25 bond lengths of adatoms on metals, Si and Ge were off by a mean 1.3% (0.03 Å), and the commonest site was right in all 30 layers, though for I on Ni(100) the lowest structure was a rebuilt one, and not the measured overlayer. It overbound H, O, Cl and I on metals by a mean 12% of the bond to the free atom (0.41 eV in 14 cases, against a mark of 8%), and by 28% in the four with a halogen. On those 14, rev-vdW-DF2 erred by 12% and RPBE by 5%. They take the lowest calculated coverage, which can be below the measured one. In r²SCAN+rVV10, eight changes of a work function, ionisation energy or electron affinity were off by a mean 38% (0.51 eV, against a mark of 25%), and 11 of 12 measured signs were right. The largest error was 87% (2.6 eV), for O on diamond, where the search found a rebuilt layer that the real surface needn't have. Against nine measured enthalpies of reactions among main-group gases, the bare electronic energies were off by a mean 2% (0.16 eV) in r²SCAN+rVV10, 8% in RPBE, 5% in rev-vdW-DF2 and 2% in HSE06. Against four of tungsten's fluorides, which also lack spin–orbit coupling, r²SCAN+rVV10 overbound by a mean 7% (0.9 eV). Removal energies haven't been checked against measurements, and aren't etch rates. They can jump by several eV between coverages, with how well the hole heals. Of about 1,600 whose remaining atoms another calculation also reached, a fifth were over 10% lower with the rest in its lowest known form. RPBE's removal energies can be far below the others'. In one test each on Si, TiN and HfO₂, relaxing the slabs in RPBE at its own volume raised them by 1, 5 and 19% (up to 0.65 eV), which closed under a fifth of that difference. A second search, twice as hard and from another seed, ended over 0.05 eV a cell above or below the first in 3 of 78 plain overlayers, and in 33 of 76 rebuilt layers. Those 33 differed by a median 3% of the mean reaction energy (0.04 eV), and four by over 10%. On the same structures and one k-point, VASP differed from our DFT code by a mean 0.7% in both 173 reaction energies (0.01 eV) and 100 removal energies (0.03 eV). Lower structures can still have been missed. A rebuilt layer's shift of levels depends on the structure that its search ended in, which all the methods share. In 76 such layers a second search moved it by a mean 22% (0.24 eV) in r²SCAN+rVV10, and by up to 2 eV, with a change of sign. It moved 78 plain overlayers' shifts by a mean 4%, and seven of those by 0.05 to 0.5 eV.", "lowest_structure_in_r²SCAN+rVV10": "Back bonds broken in the cell: 23. Added atoms that lie beneath a neighbour: 2. Atoms other than H, N, O, S and halogens that lie over 1.2 Å from the starting places that they best match: 3 Cu (up to 5.8 Å; 3 lifted by over 1.5 Å, and at most 5.0).", "reaction_energies_eV (negative is downhill)": [{"reaction": "1/2 Br₂(g) → Br(surface)", "mean_from_the_starting_surface": {"r²SCAN+rVV10": -1.37, "RPBE": -0.81, "rev-vdW-DF2": -1.15}, "methods_on_its_sign": "they agree", "mean_from_6_to_9_in_the_cell": {"r²SCAN+rVV10": -0.93, "RPBE": -0.82, "rev-vdW-DF2": -0.84}}, {"reaction": "Br(g) → Br(surface)", "mean_from_the_starting_surface": {"r²SCAN+rVV10": -2.54, "RPBE": -1.92, "rev-vdW-DF2": -2.39}, "methods_on_its_sign": "they agree"}, {"reaction": "HBr(g) → Br(surface) + 1/2 H₂(g)", "mean_from_the_starting_surface": {"r²SCAN+rVV10": -0.85, "RPBE": -0.33, "rev-vdW-DF2": -0.71}, "methods_on_its_sign": "they agree"}], "taking_off_an_atom": {"about": "The energy to take one atom of the surface into the gas, alone or with ligands from within 5 Å. PET-MAD-S ranked up to 12 unlike atoms that have enough within that reach, mostly with only their own and the nearest others, and DFT relaxed what the easiest of those left behind. That had no further search, so each value is an upper bound on its reaction's energy in this cell. A lone atom was taken from a modified site. Bonds and moves are net changes, since a like atom can drop into the hole. Only these products were tried.", "from_this_surface": [{"leaves_as": "CuBr(g)", "its_unpaired_electrons_in_r²SCAN+rVV10": 0, "energy_eV": {"r²SCAN+rVV10": 3.23, "RPBE": 2.05, "rev-vdW-DF2": 2.77}, "methods_on_the_sign": "they agree", "bonds_cut": {"Cu–Cu": 1, "Cu–Br": 3}, "net_bonds_gained_by_the_rest": {"Cu–Br": 1}, "its_ligands": "It had 1 of its 1 ligand already.", "atoms_tried": 3, "largest_move_of_the_rest_Å": 3.7}, {"leaves_as": "CuBr₂(g)", "its_unpaired_electrons_in_r²SCAN+rVV10": 1, "energy_eV": {"r²SCAN+rVV10": 2.36, "RPBE": 1.1, "rev-vdW-DF2": 1.94}, "methods_on_the_sign": "they agree", "bonds_cut": {"Cu–Cu": 1, "Cu–Br": 3}, "net_bonds_gained_by_the_rest": {"Cu–Cu": 1}, "its_ligands": "It had 2 of its 2 ligands already.", "atoms_tried": 3, "largest_move_of_the_rest_Å": 1.72}], "from_the_starting_surface": [{"leaves_as": "Cu(g)", "its_unpaired_electrons_in_r²SCAN+rVV10": 1, "energy_eV": {"r²SCAN+rVV10": 5.08, "RPBE": 3.77, "rev-vdW-DF2": 4.41}, "methods_on_the_sign": "they agree", "bonds_cut": {"Cu–Cu": 9}, "atoms_tried": 1, "largest_move_of_the_rest_Å": 0.04}], "gave_no_value": ["Cu"]}, "the_modified_layer": {"about": "All in r²SCAN+rVV10, as means over each group. For the surface's own atoms, two numbers are the values before and after the modification. Bonds are judged by distance. A back bond joins two of the starting surface's atoms, other than H and terminal groups, and counts as broken once it's 25% longer or another atom has gone into it. ICOHP (more negative for a stronger covalent bond, and not a bond energy) and the bond order ICOBI come from our DFT code's own, still provisional projection, and compare only between bonds of the same elements. Bader's charges are left out where their basins are in doubt. Löwdin's depend on the projection, and show only trends.", "added_atoms": [{"atoms": "5 Br, bonded to 2 Cu", "height_over_those_Å": 0.63, "Bader_charge_e": -0.45, "Löwdin_charge_e": -0.43, "Br–Cu": {"length_Å": 2.346, "range_Å": [2.32, 2.38], "ICOHP_eV": -1.92, "ICOBI": 0.32}}, {"atoms": "2 Br, bonded to 3 Cu, with at least one of those over 0.6 Å above it", "height_over_those_Å": 0.71, "Bader_charge_e": -0.45, "Löwdin_charge_e": -0.42, "Br–Cu": {"length_Å": 2.474, "range_Å": [2.42, 2.6], "ICOHP_eV": -1.33, "ICOBI": 0.19}}, {"atoms": "2 Br, bonded to 3 Cu", "height_over_those_Å": 2.02, "Bader_charge_e": -0.41, "Löwdin_charge_e": -0.37, "Br–Cu": {"length_Å": 2.5, "range_Å": [2.42, 2.58], "ICOHP_eV": -1.12, "ICOBI": 0.17}}], "lowest_and_highest_added_atom_over_the_starting_top_Å": [0.02, 5.12], "mean_distance_to_the_nearest_like_added_atom_Å": {"Br": 3.6}, "the_surface's_atoms": [{"atoms": "12 Cu, bonded to 1 Br of the added atoms", "rise_Å": -0.01, "Bader_charge_e": [-0.01, 0.16], "change_of_Löwdin_charge_e": 0.15, "back_bonds_an_atom": {"before": 9.8, "kept": 8.2, "broken": 1.5}, "kept_back_bonds": {"to": "Cu", "length_Å": [2.513, 2.513], "ICOHP_eV": [-0.84, -0.84], "ICOBI": [0.115, 0.118]}}, {"atoms": "2 lifted Cu, bonded to 3 Br of the added atoms", "rise_Å": 4.96, "Bader_charge_e": [-0.03, 0.65], "change_of_Löwdin_charge_e": 0.59, "size_of_the_Hirshfeld_moment_μB": [0, 0.3], "back_bonds_an_atom": {"before": 9.0, "kept": 1.0, "broken": 8.0}, "kept_back_bonds": {"to": "Cu", "length_Å": [2.518, 2.44], "ICOHP_eV": [-0.91, -0.74], "ICOBI": [0.133, 0.238]}}, {"atoms": "1 lifted Cu, bonded to 4 Br of the added atoms", "rise_Å": 3.79, "Bader_charge_e": [-0.03, 0.63], "change_of_Löwdin_charge_e": 0.53, "size_of_the_Hirshfeld_moment_μB": [0, 0.12], "back_bonds_an_atom": {"before": 9.0, "kept": 0.0, "broken": 9.0}}], "broken_back_bonds_in_the_cell": 23, "the_cell's_net_and_summed_absolute_moments_μB": {"after": [1.11, 1.1]}}, "levels_eV": {"work_function_before_and_after": {"r²SCAN+rVV10": [4.95, 6.09], "RPBE": [4.66, 5.86], "rev-vdW-DF2": [5.06, 6.17]}, "its_change": {"r²SCAN+rVV10": 1.14, "RPBE": 1.2, "rev-vdW-DF2": 1.11}}, "other_structures": {"others_that_r²SCAN+rVV10_relaxed_to_within_0.01_to_0.2_eV_a_cell": 0, "some_with_other_sites_or_bonds (which needn't be the next lowest)": [{"r²SCAN+rVV10_energy_above_this_one_eV_a_cell": 0.29, "added_atoms": "5 Br bonded to 3 Cu; 4 Br bonded to 2 Cu. Broken bonds of the surface's own: 29. New ones: 1."}]}, "structure": {"about": "Relaxed in r²SCAN+rVV10, in Cartesian Å, and without its 36 deepest atoms.", "cell": [[8.721, 0.0, 0.0], [-4.36, 7.553, 0.0], [0.0, 0.0, 28.0]], "added": ["Br -1.75 4.70 15.31", "Br 2.97 4.56 15.31", "Br 0.42 0.63 15.08", "Br 4.95 1.11 14.92", "Br 2.29 6.51 12.22", "Br -2.61 6.38 12.14", "Br 2.86 2.62 12.13", "Br -1.45 2.56 12.13", "Br 0.04 4.94 10.22"], "others": ["Cu 4.93 5.86 15.16", "Cu 5.02 3.42 15.15", "Cu 7.08 0.75 13.98", "Cu -2.88 5.01 10.22", "Cu 1.40 7.53 10.21", "Cu 3.65 6.29 10.21", "Cu 5.80 2.50 10.20", "Cu 7.96 1.27 10.19", "Cu 1.39 2.57 10.19", "Cu 3.66 3.80 10.18", "Cu 3.61 1.27 10.18", "Cu 1.43 0.07 10.17", "Cu 5.08 1.24 8.20", "Cu 5.08 3.78 8.19", "Cu 5.08 6.28 8.18", "Cu 0.71 1.25 8.17", "Cu 2.90 7.54 8.17", "Cu 2.91 5.03 8.16", "Cu 2.90 0.00 8.16", "Cu 0.72 6.30 8.15", "Cu 2.89 2.51 8.15", "Cu 7.24 2.51 8.14", "Cu -1.48 5.02 8.13", "Cu 0.73 3.75 8.11"]}, "run_times": ["r²SCAN+rVV10 relaxation of the starting surface in our DFT code, with other functionals' single points (60 atoms): 831 s on 16 vCPUs (AMD EPYC).", "r²SCAN+rVV10 relaxations of a gas in our DFT code, with other functionals' single points, 7 runs (1 to 3 atoms): 29 to 1,428 s each on 8 vCPUs (AMD EPYC, Intel Xeon).", "relaxations with the treatment undone, on the learned potential PET-MAD-S (1.6): 23 s on 32 vCPUs (AMD EPYC).", "r²SCAN+rVV10 relaxations of the surfaces that products leave behind, in our DFT code, with other functionals' single points, 2 runs (59 to 68 atoms): 465 to 2,654 s each on 32 vCPUs (AMD EPYC).", "basin hopping on the learned potentials PET-MAD-XS and PET-MAD-S (1.6), 2 runs (69 atoms): 1,540 to 1,827 s each on 16 vCPUs (AMD EPYC).", "random changes to structures, with no calculation: 6 s on 4 vCPUs (AMD EPYC).", "relaxations with a learned potential, and not DFT, 4 runs (69 atoms): 1 to 31 s each on one shared H100.", "r²SCAN+rVV10 relaxations of a coverage's candidates in our DFT code, with other functionals' single points, 2 runs (69 atoms): 2,718 to 4,672 s each on 32 vCPUs (AMD EPYC)."]}